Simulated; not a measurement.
{"formula": "BaSe2O5", "space_group": "P2_1/c", "property": "electronic permittivity and Born charges", "method": {"name": "HSE06 perturbation theory, with the ions held, on the structure from r²SCAN", "program": "dft", "known_error": "In our tests of HSE06 on 19 crystals without moments, the electronic permittivity was typically 2% from the measured one, and at worst 35% too low."}, "notes": ["Those differ slightly, which adds to the error of any difference between the runs, and can by itself fail a check.", "The indices and the reflectance, at normal incidence, hold well below the gap and above the vibrations, and the polarisability is by Clausius and Mossotti's relation. A single permittivity is a mean over directions, and the single index and the reflectance follow from the mean electronic permittivity. The principal indices are listed lowest first, and the birefringence is their spread.", "Tensors have x along a and y in the plane of a and b, and a Born tensor is that of the atom at its site's listed position, with a row for each direction of the field. An element's sites are numbered in the structure's order.", "The structure's stability wasn't tested in HSE06.", "The remaining notes are on the crystal's structure and ground state.", "The gap in r²SCAN is typically 20 to 30% too narrow, by our tests."], "caution": "Some of these results are doubtful; see the notes after them.", "structure": {"cell": {"a": 4.577, "b": 11.756, "c": 9.786, "beta": 92.48}, "sites": [["Ba", "4e", 0.2434, 0.1692, 0.4619], ["Se", "4e", 0.1852, 0.6053, 0.7436], ["Se", "4e", 0.2688, 0.5808, 0.355], ["O", "4e", 0.1169, 0.0358, 0.1578], ["O", "4e", 0.1554, 0.1566, 0.7584], ["O", "4e", 0.2335, 0.6913, 0.4598], ["O", "4e", 0.2404, 0.5585, 0.9043], ["O", "4e", 0.2887, 0.6388, 0.2001]], "relaxed_in": "r²SCAN", "starting_structure": "a calculated one from the Materials Project"}, "values": {"electronic_permittivity": 3.2, "refractive_index": 1.79, "principal_refractive_indices": [1.767, 1.793, 1.805], "birefringence": 0.038, "reflectance_below_the_gap": 0.08, "electronic_polarisability_Å3_per_formula_unit": 13.3, "electronic_permittivity_tensor": [[3.16, 0, 0.06], [0, 3.21, 0], [0.06, 0, 3.22]], "born_charges_e": [{"site": "Ba", "mean": 2.82, "tensor": [[2.82, 0, -0.03], [-0.07, 2.79, -0.2], [-0.11, 0.2, 2.85]]}, {"site": "Se1", "mean": 2.71, "tensor": [[2.24, 0, 0.66], [-0.45, 2.98, 0.55], [0.33, 0.06, 2.91]]}, {"site": "Se2", "mean": 2.66, "tensor": [[2.63, 0.5, -0.21], [1.07, 2.45, 0.02], [0.11, 0.45, 2.9]]}, {"site": "O1", "mean": -1.87, "tensor": [[-2.37, 0.57, -0.3], [1.38, -2.09, 0.52], [-0.42, 0.62, -1.15]]}, {"site": "O2", "mean": -1.51, "tensor": [[-1.89, -0.24, 0.06], [-0.77, -1.47, 0.04], [-0.2, -0.16, -1.17]]}, {"site": "O3", "mean": -1.61, "tensor": [[-1.01, -0.02, -0.04], [0.12, -1.93, -0.34], [0.24, -1.01, -1.89]]}, {"site": "O4", "mean": -1.58, "tensor": [[-1.14, 0.28, -0.65], [0.01, -1.35, 0.01], [0.02, 0.62, -2.26]]}, {"site": "O5", "mean": -1.62, "tensor": [[-1.29, -0.13, 0.51], [-0.04, -1.4, 0.55], [0.03, 0.65, -2.18]]}]}, "ground_state": {"method": "r²SCAN", "program": "dft", "energy_above_hull_meV_per_atom": 0, "magnetic_order": "none"}, "notes_on_the_results": {"notes": ["The field's k-mesh was a little too coarse. So HSE06's response is corrected by two thirds of the change that r²SCAN shows from that mesh to a converged one, since HSE06's electronic permittivity changed by about that share in our tests. Uncorrected, the mean electronic permittivity is 3.18."]}, "run_times": {"this_property": ["HSE06 single point (32 atoms, 6 k-points): 29 s on 16 vCPUs (AMD EPYC).", "HSE06 DFPT permittivity and Born charges with their ground state (32 atoms, 6 k-points): 18 min on 16 vCPUs (AMD EPYC).", "r²SCAN DFPT permittivity and Born charges with their ground state (32 atoms, 6 k-points): 2.3 min on 16 vCPUs (AMD EPYC).", "r²SCAN DFPT permittivity and Born charges with their ground state (32 atoms, 20 k-points, further k-points of its own for the field's response): 39 s on 16 vCPUs (AMD EPYC).", "Together these used 5.6 vCPU-hours."]}}